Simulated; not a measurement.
{"formula": "CaNb2O4", "space_group": "Pbcm", "property": "infrared spectrum", "method": {"name": "r²SCAN, from the harmonic vibrations at Γ and the Born charges", "program": "dft", "known_error": "In our tests of r²SCAN on 200 measured infrared and Raman lines of 41 crystals, half of the frequencies were within 1.6% and nine in ten within 7%, soft ones worst, but no intensity was compared with a measurement."}, "notes": ["By symmetry, the optical modes are 12Ag + 13B1g + 9B2g + 8B3g, seen in Raman spectra alone; 8B1u + 12B2u + 11B3u, seen in infrared spectra alone; and 8Au, seen in neither.", "The lines are at their harmonic, transverse frequencies. Stability away from Γ wasn't calculated. Only some are described one by one, mostly the strongest. Intensities are areas, averaged over directions and for a mole of the formula as it's written. A relative one has the largest as 100, and is null where symmetry forbids the line. Brackets give the direction of the field that is absorbed. Only the main shares of the kinetic energy are given. A line with no motion named may still stretch bonds.", "The remaining notes are on the crystal's structure and ground state.", "The gap in r²SCAN is typically 20 to 30% too narrow, by our tests."], "caution": "Some of these results are doubtful; see the notes after them.", "structure": {"cell": {"a": 5.058, "b": 11.896, "c": 5.844}, "sites": [["Ca", "4d", 0.1914, 0.0038, 0.25], ["Nb", "4c", 0.3441, 0.25, 0], ["Nb", "4d", 0.1596, 0.7463, 0.25], ["O", "4d", 0.4859, 0.8565, 0.25], ["O", "4d", 0.494, 0.6401, 0.25], ["O", "8e", 0.0075, 0.1378, 0.5043]], "relaxed_in": "r²SCAN", "starting_structure": "a measured one from the Crystallography Open Database"}, "values": {"infrared_active_lines": 31, "strongest_line_cm-1": 636, "its_intensity_km_per_mol": 613, "total_intensity_km_per_mol": 3251, "highest_polar_longitudinal_frequency_cm-1": 716, "lines": [{"frequency_cm-1": 49, "symmetry": "B2g", "relative_intensity": null, "raman_active": true, "kinetic_energy": "Nb 76%, O 24%"}, {"frequency_cm-1": 317, "symmetry": "B2u (∥ b)", "relative_intensity": 73, "raman_active": false, "kinetic_energy": "Ca 76%, Nb 18%"}, {"frequency_cm-1": 440, "symmetry": "B1u (∥ c)", "relative_intensity": 58, "raman_active": false, "kinetic_energy": "O 83%, Nb 17%", "motion": "stretches Nb–O"}, {"frequency_cm-1": 446, "symmetry": "B3u (∥ a)", "relative_intensity": 84, "raman_active": false, "kinetic_energy": "O 83%", "motion": "stretches Nb–O"}, {"frequency_cm-1": 461, "symmetry": "B3u (∥ a)", "relative_intensity": 30, "raman_active": false, "kinetic_energy": "O 90%", "motion": "stretches Nb–O"}, {"frequency_cm-1": 462, "symmetry": "B1u (∥ c)", "relative_intensity": 75, "raman_active": false, "kinetic_energy": "O 86%", "motion": "stretches Nb–O"}, {"frequency_cm-1": 492, "symmetry": "B3u (∥ a)", "relative_intensity": 37, "raman_active": false, "kinetic_energy": "O 93%", "motion": "stretches Nb–O"}, {"frequency_cm-1": 560, "symmetry": "B3u (∥ a)", "relative_intensity": 16, "raman_active": false, "kinetic_energy": "O 95%", "motion": "stretches Nb–O"}, {"frequency_cm-1": 636, "symmetry": "B2u (∥ b)", "relative_intensity": 100, "raman_active": false, "kinetic_energy": "O 75%, Nb 25%", "motion": "stretches Nb–O"}, {"frequency_cm-1": 708, "symmetry": "B1g", "relative_intensity": null, "raman_active": true, "kinetic_energy": "O 80%, Nb 20%", "motion": "stretches Nb–O"}], "all_absorbing_lines_cm-1": [148, 168, 187, 232, 248, 253, 255, 279, 317, 338, 350, 363, 419, 423, 440, 446, 456, 461, 462, 468, 471, 486, 490, 492, 501, 520, 541, 560, 592, 636, 671], "their_relative_intensities": [9, 0, 5, 0, 0, 0, 3, 1, 73, 0, 1, 0, 0, 0, 58, 84, 5, 30, 75, 15, 14, 1, 1, 37, 0, 0, 2, 16, 1, 100, 0]}, "ground_state": {"method": "r²SCAN", "program": "dft", "energy_above_hull_meV_per_atom": 0, "magnetic_order": "none"}, "notes_on_the_results": {"notes": ["The second strongest line, at 446 cm⁻¹, is 84% as strong as the strongest, so a small error could make them change places.", "The Born charges, as means over directions and each element's atoms, are 2.71 for Ca, 2.18 for Nb and −1.77 for O."]}, "run_times": {"this_property": ["r²SCAN DFPT Γ-point phonons, permittivity and Born charges with their ground state (28 atoms, 48 k-points, 720-point k-mesh for the field's response in a reduced basis): 13 min on 16 vCPUs (AMD EPYC)."]}}